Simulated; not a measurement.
{"formula": "Pd5Pt4In4", "space_group": "I4/m", "property": "electric field gradients and quadrupole couplings", "method": {"name": "r²SCAN", "program": "our DFT code", "known_error": "These runs use's own PAW data, which differ from the ground state's."}, "notes": ["The gradients are for atoms at rest. Vzz is the tensor's principal value of largest size. A coupling is the size of eQVzz/h, for the isotope's tabulated quadrupole moment Q (Stone, IAEA, INDC(NDS)-0833, 2021). A site's number counts its element's sites in the structure's order.", "Spin–orbit coupling is left out, which can move the gradients at and beside Pt and In. In our tests it moved some heavy elements' by next to nothing, and Bi's in Bi₂Se₃ by over half.", "We haven't compared a gradient at Pt with measurement, so the known error doesn't cover it."], "caution": "Some of these results are doubtful; see the notes after them.", "values": {"sites": {"Pd1": {"Vzz_1e21_V_per_m2": -7.33, "asymmetry": 0.0, "isotope": "105Pd", "quadrupole_coupling_size_MHz": 117, "highest_NQR_line_MHz": 35.1}, "Pd2": {"Vzz_1e21_V_per_m2": -5.72, "asymmetry": 0.57, "isotope": "105Pd", "quadrupole_coupling_size_MHz": 91.3, "highest_NQR_line_MHz": 25.9}, "Pt": {"Vzz_1e21_V_per_m2": 6.94, "asymmetry": 0.37, "Vzz_axis": "at right angles to c"}, "In": {"Vzz_1e21_V_per_m2": 5.28, "asymmetry": 0.97, "isotope": "115In", "quadrupole_coupling_size_MHz": 98.5, "highest_NQR_line_MHz": 15.1}}}, "structure": {"cell": {"a": 10.198, "c": 4.109}, "sites": [["Pd", "2a", 0, 0, 0], ["Pd", "8h", 0.3083, 0.4423, 0], ["Pt", "8h", 0.0864, 0.6096, 0], ["In", "8h", 0.1333, 0.2303, 0]], "relaxed_in": "r²SCAN", "starting_structure": "a calculated one from the Alexandria database"}, "ground_state": {"method": "r²SCAN", "program": "our DFT code", "energy_above_hull_meV_per_atom": 49, "magnetic_order": "none"}, "notes_on_the_results": {"notes": ["By Löwdin's projections in our DFT code, Pt's d orbitals hold 9.10 electrons, and dxy + dx²−y² − (dxz + dyz)/2 − dz² is +0.03, with z along the axis of Vzz. These counts move charge from anions to cations, so they compare only between sites with like neighbours, and to about 0.03 electron. A positive imbalance makes Vzz more positive, but uneven p orbitals, which aren't counted, often outweigh it.", "The gradient at Pd1, Pd2 and Pt is what is left of large parts that cancel. In our repeats of gradients over 0.3 × 10²¹ V/m² that passed our other checks, our DFT code's and VASP's sizes differed by over a quarter at 3 of 36 sites of Pd.", "At Pd1, Pd2 and In, a coarser mesh of k-points may change the gradient by up to a quarter, or by 0.04 × 10²¹ V/m² where it is small.", "Where the asymmetry is near 1, Vzz's sign and axis say little."]}, "run_times": {"this_property": ["Our DFT code, r²SCAN single point with electric field gradients (13 atoms, 1,029 k-points): 79 s on 4 vCPUs (Intel Xeon).", "Our DFT code, r²SCAN single point with electric field gradients on a coarser k-mesh as a check (13 atoms, 648 k-points): 2.5 min on 4 vCPUs (Intel Xeon).", "Our DFT code, r²SCAN single point (13 atoms, 648 k-points): 24 s on 16 vCPUs (AMD EPYC).", "Together these used 22 vCPU-minutes."]}}